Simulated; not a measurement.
{"formula": "PdPt5Zn6", "space_group": "P2/m", "property": "optical response and colour of a metal", "method": {"name": "r²SCAN", "program": "dft", "known_error": "In our tests on 21 metals, its reflectance near 633 nm missed the measured one by 4 percentage points in the median, but by 19 to 28 in copper, TiN and AuAl₂, and in an earlier test by 38 in VN."}, "notes": ["The spectrum is that of independent particles, without local fields or spin–orbit coupling. The free electrons' damping isn't calculated, but taken as 0.1 eV. The transitions between bands are smeared by 0.1 eV, and their lifetimes, which would smooth peaks and dips, are left out.", "A reflectance is a flat surface's at normal incidence, and the colour is that of its mirror reflection in daylight. They and ε are means over polarisations. The film is free-standing and has that mean ε, and the sunlight is AM1.5G. The sphere is far smaller than the wavelength, and a value for a range is a mean over photon energy.", "The lowest plasmon is taken as the first energy at which ε₁ rises through zero with an ε₂ under 2, or under 5 if that zero is sharp. The strongest peak of energy loss can lie far higher. Over 8 eV ε₁ often grazes zero, so the plasmon can be many eV wide, and another zero could have counted. Its energy hasn't been tested against measurement."], "values": {"unscreened_plasma_energy_of_free_electrons_eV": 7.01, "least_unscreened_plasma_energy_over_polarisations_eV": 6.04, "polarisation_of_plasmon_and_onset": "in the direction in which the crystal conducts best", "lowest_plasmon_eV": 16.2, "interband_onset_eV": null, "reflectance_percent": {"450 nm": 51, "550 nm": 57, "633 nm": 60, "650 nm": 60}, "permittivity_at_633_nm": {"ε1": -5.5, "ε2": 14}, "interband_ε2": {"0.5 eV": 22, "0.75 eV": 15, "1 eV": 15, "1.25 eV": 13, "1.5 eV": 14, "2 eV": 14, "3 eV": 10, "5 eV": 6.7}, "plasmonic_quality_−ε1/ε2_at_633_nm": 0.38, "colour_CIELAB": {"L*": 80, "a*": 0, "b*": 6, "C*": 6}, "sunlight_absorbed_by_an_opaque_piece_percent": 34, "daylight_through_a_10_nm_film_percent": 31, "width_of_hyperbolic_range_eV": 0.0, "absorption_of_a_small_sphere_in_water_um2_per_um3": {"400 to 700 nm": 21, "700 to 1350 nm": 5.7}, "mean_interband_ε2_from_800_to_2500_nm": 15}, "structure": {"cell": {"a": 4.476, "b": 5.727, "c": 6.683, "beta": 98.79}, "sites": [["Pd", "1a", 0, 0, 0], ["Pt", "1b", 0, 0.5, 0], ["Pt", "2m", 0.3365, 0, 0.6693], ["Pt", "2n", 0.3346, 0.5, 0.6683], ["Zn", "2j", 0.5, 0.2499, 0], ["Zn", "4o", 0.165, 0.2499, 0.3341]], "relaxed_in": "r²SCAN", "starting_structure": "a calculated one from the Alexandria database"}, "ground_state": {"method": "r²SCAN", "program": "dft", "energy_above_hull_meV_per_atom": 0, "magnetic_order": "none"}, "notes_on_the_results": {"notes": ["The free electrons' plasma energy is 7.01 eV (8.5 at 39° from a, 6.2 at 30° from c and 6.0 along b). The plasmon is given for light polarised in the direction in which the crystal conducts best. That polarisation's ε₁ first rises through zero at 4.68 eV, but with an ε₂ of 5.2 that is too damped to count as a plasmon. The lowest zero that is sharp, or has little loss, is the plasmon at 16.20 eV.", "For light polarised in the direction in which the crystal conducts best, the ε₂ of the transitions between bands is already over 1 at 0.3 eV, the lowest energy that is looked at, so no onset is given. A clear window, in which it stays under 1 just above the plasmon, is looked for only where the plasmon lies under 5 eV.", "At 633 nm, by axis, ε is −15 + 10i at 40° from a, −0.93 + 16i along b and −0.88 + 17i at 31° from c. Depending on the polarisation, the reflectance runs from 52 to 76%, a contrast of 25 points by the unrounded values.", "The absorption of a small sphere of it in water has no strong, clear peak between 0.5 and 5 eV, but rises to 54 μm² per μm³ by 5 eV. The sphere's plasmon needs ε₁ near −3.5 and a small ε₂.", "From 4.00 eV to 4.68 eV, ε₁ is negative for one polarisation and positive for another, and that is the widest of several such stretches. But to count as hyperbolic it has to be larger in size than ε₂ in both, and no such range is 0.05 eV wide. Within that stretch it comes nearest at 4.49 eV, where ε is −0.70 + 5.2i at 38° from a and 0.90 + 6.9i along b."]}, "run_times": {"this_property": ["r²SCAN single point with independent-particle optics (12 atoms, 350 k-points, 175-point k-mesh for the optics, 175 bands, k·p interpolation between the k-points): 75 s on 16 vCPUs (AMD EPYC)."]}}